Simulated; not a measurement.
{"formula": "BiSeCl", "space_group": "Pnma", "property": "lattice thermal conductivity", "of": {"temperature_K": 600}, "method": {"name": "the phonons' Boltzmann equation with three-phonon, four-phonon and isotope scattering, and wave-like tunnelling between branches, on forces from r²SCAN+rVV10", "program": "The DFT code, phono3py 4.13 and FourPhonon 1.3, with our own scripts for the force constants", "known_error": "In our tests near 300 K, some in PBEsol, crystals that were too anharmonic for this method or had imaginary modes came out at 0.3 to 4 times the measured value."}, "notes": ["The crystal is taken as perfectly ordered, and any mixing of its elements on one kind of site, as in a solid solution, would usually lower the conductivity, and greatly if their masses differ widely.", "Wavevectors q are in the reciprocal axes of the conventional cell.", "The vibrations are calculated without spin–orbit coupling, which can shift them with such heavy atoms.", "The remaining notes are on the crystal's structure and ground state.", "Without spin–orbit coupling, the gap in r²SCAN+rVV10 of a compound of Pb, Bi or Po can be far wider than the real one, as it is in PbTe and Bi₂Te₃.", "With spin–orbit coupling a gap in r²SCAN+rVV10 is usually too narrow, so it needn't be nearer the real one than the gap without."], "caution": "Some of these results are doubtful; see the notes after them.", "values": {"conductivity_W_per_m_K": null}, "structure": {"cell": {"a": 8.21, "b": 4.203, "c": 9.238}, "sites": [["Bi", "4c", 0.1891, 0.25, 0.0913], ["Se", "4c", 0.0291, 0.25, 0.83], ["Cl", "4c", 0.148, 0.25, 0.4324]], "relaxed_in": "r²SCAN+rVV10", "starting_structure": "a calculated one from the Materials Project"}, "ground_state": {"method": "r²SCAN+rVV10", "program": "dft", "energy_above_hull_meV_per_atom": 0, "magnetic_order": "none"}, "notes_on_the_results": {"notes": ["The conductivity isn't settled, since at 600 K the calculated widths of its phonons are on average 9.3% of their frequencies, and we trust this perturbation theory only up to 8%. The fitted force constants give no imaginary phonon.", "The solution itself came to 0.70 W/(m K), as a mean over directions. That and the figures below may be far off, and count as no values. In our tests, crystals that were too anharmonic mostly came out at 0.4 to 0.9 times their measured conductivities, but CuI at 4 times. The force constants were fitted to the forces in 118 randomly displaced supercells, with Born charges found by perturbation theory with r²SCAN.", "By direction, the solution came to 0.48 W/(m K) along a, 1.25 along b and 0.38 along c.", "The heat capacity is 1.55 MJ/(m³ K). In displacements as large as classical thermal motion's, the cubic forces are 25% of the harmonic ones. The strongest bonds set that figure, which says little of a loosely held atom. Over all the modes, most of which carry little heat, the phonons' widths are on average 9.3% of their frequencies. Four-phonon collisions make 18% of the scattering of those that carry the heat.", "Half of the heat is carried by phonons below 31 cm⁻¹, and nine tenths below 120, in a spectrum that reaches 217. Half is carried by free paths of over 5.0 nm, in modes that hold 2.5% of the heat capacity. Half is carried by phonons that are faster than 1.3 km/s, and half by those that live longer than 4.4 ps. These medians follow whichever modes still carry the heat, so more scattering can raise them. Those figures are of the mean over directions. In the worst one, half of the heat is carried by modes that hold 0.36% of the heat capacity, and the carriers' velocities have a median component that way of 0.93 km/s, and their lifetimes a median of 6.9 ps. In the best, those are 2.3%, 1.2 km/s and 3.7 ps.", "By frequency, in steps of 20 cm⁻¹ from zero, the shares of the heat are 29, 34, 12, 7, 3, 5, 4 and 3%, with 3% above 160. By branch, counted from the lowest at each wavevector, the first 6 carry 24, 18, 15, 4, 4 and 3%, and the other 30 together 32%.", "These are the 8 modes with the largest shares of the heat on this mesh of 735 wavevectors, each with its number of equivalent wavevectors, its frequency, speed and lifetime, and their joint share: branch 3 at q = (0, 1/15, 0), ×2, 17 cm⁻¹, 3.1 km/s, 19 ps, 2.5%; branch 3 at q = (0, 1/15, 1/7), ×4, 20 cm⁻¹, 2.7 km/s, 9.9 ps, 1.6%; branch 2 at q = (0, 1/15, 1/7), ×4, 13 cm⁻¹, 1.7 km/s, 24 ps, 1.6%; branch 1 at q = (1/7, 1/15, 1/7), ×8, 10 cm⁻¹, 1.3 km/s, 20 ps, 1.4%; branch 1 at q = (0, 1/15, 0), ×2, 8 cm⁻¹, 1.5 km/s, 45 ps, 1.4%; branch 2 at q = (1/7, 1/15, 1/7), ×8, 16 cm⁻¹, 1.6 km/s, 11 ps, 1.3%; branch 1 at q = (1/7, 1/15, 0), ×4, 9 cm⁻¹, 1.2 km/s, 38 ps, 1.3%; branch 3 at q = (1/7, 1/15, 1/7), ×8, 25 cm⁻¹, 2.4 km/s, 4.9 ps, 1.2%. The modes nearest Γ also stand for the longer waves that the mesh misses, so their shares, and those of the lowest frequencies, depend on the mesh. The four-phonon rates are sampled at random, so the lifetime and share of a mode that is scattered mostly that way can be far off.", "It would be 17% higher without four-phonon scattering, the same with one isotope of each element, and 1% lower by relaxation times, which treat every collision as resisting the flow. Tunnelling between modes gives 31% of it, or 0.22 W/(m K), which is left out of the shares of the heat above. Our own correction for the longest sound waves, which phono3py's mesh samples poorly, gives 6% of the conductivity. In grains of 100 nm, whose walls scatter every phonon, it is 0.65 W/(m K), or 93% as much. That includes 0.22 W/(m K) of tunnelling, which was calculated again with the walls' scattering added to the modes' widths. Of the heat in those grains, tunnelling aside, half is carried below 34 cm⁻¹ and nine tenths below 124, and the lowest three branches carry 52%. With tunnelling, the conductivity within such a grain is 0.45 W/(m K) along a, 1.16 along b and 0.34 along c. Tunnelling isn't calculated again for the mean values without four-phonon scattering and with one isotope of each element, but is held at 0.22 W/(m K).", "By the fitted force constants, the lowest optical mode at Γ is 28 cm⁻¹, moving the atoms mostly along b, with 83% of its kinetic energy on Bi and 15% on Se; and the lowest mode of the waves that double the cell, at q = (0, 0, 1/2), is 20 cm⁻¹, moving the atoms mostly along a, with 69% of its kinetic energy on Bi and 23% on Se. Under 40 cm⁻¹ the fit can be off by tens of cm⁻¹, and can hide a weak instability. A mode can be low because its atoms are heavy, so these shares needn't show which atom is held most loosely.", "At 600 K its phonons are strongly damped. Heat then also shifts their frequencies, which is left out, and can change the value by a third or more.", "A separate calculation of its harmonic spectrum, by frozen waves, found no imaginary mode at its own wavevectors."]}, "run_times": {"this_property": ["Drawing of randomly displaced supercells: 2 s on 4 vCPUs (AMD EPYC).", "r²SCAN+rVV10 single point, 120 runs: from 7 s (36 atoms, 2×2×2 k-mesh) to 28 s (60 atoms, 2×2×2 k-mesh) on 16 vCPUs, summing to 32 min.", "r²SCAN+rVV10 single point, 2 runs (36 atoms, 4 k-points): 13 to 14 s each on 4 vCPUs (AMD EPYC).", "r²SCAN DFPT permittivity and Born charges with their ground state (12 atoms, 60 k-points, further k-points of its own for the field's response): 29 s on 16 vCPUs (AMD EPYC).", "phono3py and FourPhonon, phonon Boltzmann transport with three-phonon scattering and randomly sampled four-phonon processes, after a fit of force constants to given forces (12 atoms, 735 three-phonon q-points): 3.3 min on 16 vCPUs (AMD EPYC).", "Together these used 9.6 vCPU-hours."]}}